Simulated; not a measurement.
{"formula": "Ba4Cr2WMoO12", "space_group": "R-3m", "property": "electronic permittivity and Born charges", "method": {"name": "HSE06 perturbation theory, with the ions held, on the structure from r²SCAN+U (U = 1 eV on Cr, 3 eV on W and 2.7 eV on Mo), in its magnetic order", "program": "dft", "known_error": "In our tests of HSE06 on 15 magnetic insulators, beside four in which it gave no value or didn't finish, the electronic permittivity was typically 6% from the measured one, and no crystal's mean error was much over 10%, except in two compounds of Eu, whose values were 20 and 51% too high, but no tested crystal had a moment on a 4d or 5d metal."}, "notes": ["The indices and the reflectance, at normal incidence, hold well below the gap and above the vibrations, and the polarisability is by Clausius and Mossotti's relation. A single permittivity is a mean over directions, and the single index and the reflectance follow from the mean electronic permittivity. The principal indices are listed lowest first, and the birefringence is their spread.", "Tensors have x along a and y in the plane of a and b, and a Born tensor is that of the atom at its site's listed position, with a row for each direction of the field. An element's sites are numbered in the structure's order.", "The values leave out spin–orbit coupling.", "The remaining notes are on the crystal's structure and ground state.", "The gap in r²SCAN+U may be too narrow, but a U on Mo or W can also open a gap in a crystal that is really a metal.", "r²SCAN+U can choose the wrong magnetic order, or give one to a crystal that really has none."], "caution": "Some of these results are doubtful; see the notes after them.", "values": {"electronic_permittivity": 5.46, "refractive_index": 2.34, "principal_refractive_indices": [2.337, 2.337, 2.338], "birefringence": 0.001, "reflectance_below_the_gap": 0.161, "electronic_polarisability_Å3_per_formula_unit": 37.1, "electronic_permittivity_tensor": [[5.46, 0, 0], [0, 5.46, 0], [0, 0, 5.47]], "born_charges_e": [{"site": "Ba1", "mean": 2.83, "tensor": [[2.86, 0, 0], [0, 2.86, 0], [0, 0, 2.77]]}, {"site": "Ba2", "mean": 2.81, "tensor": [[2.83, 0, 0], [0, 2.83, 0], [0, 0, 2.76]]}, {"site": "Cr", "mean": 4.28, "tensor": [[4.38, 0, 0], [0, 4.38, 0], [0, 0, 4.09]]}, {"site": "W", "mean": 8.17, "tensor": [[8.05, 0, 0], [0, 8.05, 0], [0, 0, 8.41]]}, {"site": "Mo", "mean": 5.3, "tensor": [[5.32, 0, 0], [0, 5.32, 0], [0, 0, 5.25]]}, {"site": "O1", "mean": -2.82, "tensor": [[-3.3, 0.86, 1.26], [0.86, -2.3, -0.73], [1.38, -0.8, -2.87]]}, {"site": "O2", "mean": -2.73, "tensor": [[-3.31, 0.91, 1.09], [0.91, -2.26, -0.63], [0.95, -0.55, -2.62]]}]}, "structure": {"cell": {"a": 5.67, "c": 28.014}, "sites": [["Ba", "6c", 0, 0, 0.1271], ["Ba", "6c", 0, 0, 0.3769], ["Cr", "6c", 0, 0, 0.249], ["W", "3a", 0, 0, 0], ["Mo", "3b", 0, 0, 0.5], ["O", "18h", 0.1612, 0.8388, 0.9604], ["O", "18h", 0.1658, 0.8342, 0.2103]], "relaxed_in": "r²SCAN+U (U = 1 eV on Cr, 3 eV on W and 2.7 eV on Mo)", "starting_structure": "a calculated one from the Materials Project"}, "ground_state": {"method": "r²SCAN+U", "program": "dft", "energy_above_hull_meV_per_atom": 23, "magnetic_order": "antiferromagnetic"}, "notes_on_the_results": {"notes": ["Where the gap without exact exchange is narrow or closed, as it is here, HSE06's electronic permittivity can be far off.", "The structure's stability wasn't tested in HSE06. In r²SCAN+U a vibration at Γ is imaginary, at 184i cm⁻¹."]}, "run_times": {"this_property": ["HSE06 single point (40 atoms, 16 k-points, spin-polarised): 3.8 min on 16 vCPUs (AMD EPYC).", "HSE06 DFPT permittivity and Born charges with their ground state (40 atoms, 16 k-points, spin-polarised): 49 min on 32 vCPUs (Intel Xeon).", "Together these used 27 vCPU-hours."]}}